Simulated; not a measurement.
{"formula": "Ca4AgAu3", "space_group": "I4/mmm", "property": "orbital make-up of the electronic states", "method": {"name": "r²SCAN, with Löwdin's projections of the states", "program": "our DFT code", "known_error": "In our tests on 61 crystals, our DFT code and VASP agreed within 0.05 eV on a centre and 1 point on a share nine times in ten, but another choice of orbitals often changes a share by 10 to 60% of itself, and typically moves a centre by 0.1 eV, or by 0.3 for an early metal's d and 0.7 for a metal's p."}, "notes": ["Our DFT code projects the states on free atoms' orbitals, made orthogonal by Löwdin's method, and our own script averages over energy, so counts and shares are approximate.", "A shell's centre is the mean energy of the middle 80% of its filled states, over all its element's atoms, and its marks are the means around their 10% and 90% points. Its count includes its share of the bonds, so a formally empty shell has one too.", "Energies are from the Fermi level, and states are counted down to −12 eV. A shell may have gaps between its marks, so its centre is a mean and needn't be a level. Weight in a distant band can pull a mark far out, and the centre too.", "Densities of states are of both spins, and are converged to about 5%, except beside narrow peaks and in dips. Those at the Fermi level are averaged over about 0.1 eV, so beside a steep edge they take in its tail.", "The empty d shell of Ca is projected on for the shares, and not for the counts.", "The d shell of Ca is wide enough to take in part of the neighbours' states, so its weight at the Fermi level can be too high.", "These states are calculated without spin–orbit coupling, which would split Au 5d."], "caution": "Some of these results are doubtful; see the notes after them.", "structure": {"cell": {"a": 5.118, "c": 14.5}, "sites": [["Ca", "8g", 0, 0.5, 0.1272], ["Ag", "2a", 0, 0, 0], ["Au", "2b", 0, 0, 0.5], ["Au", "4e", 0, 0, 0.2463]], "relaxed_in": "r²SCAN", "starting_structure": "a calculated one from the Alexandria database"}, "values": {"filled_shells": {"Ag 4d": {"electrons_per_atom": 9.9, "centre_eV": -5.16, "lower_mark_eV": -5.5, "upper_mark_eV": -4.5}, "Au 5d": {"electrons_per_atom": 9.8, "centre_eV": -4.72, "lower_mark_eV": -5.2, "upper_mark_eV": -4.2}}, "states_at_the_fermi_level_per_eV_per_atom": 0.71, "mean_states_per_eV_per_atom_in_ranges_from_the_fermi_level": {"−1.5 to 0 eV": 0.32, "−0.3 to 0 eV": 0.66, "0 to 0.3 eV": 0.67, "0 to 1.5 eV": 0.55}, "shares_at_the_fermi_level_percent": {"Ca 3d": 51, "Au 5d": 3, "Ag 4d": 1, "the rest": 46}, "states_at_the_fermi_level_per_eV_per_atom_of_its_element": {"Ca 3d": 0.72, "Ag 4d": 0.032, "Au 5d": 0.048}}, "ground_state": {"method": "r²SCAN", "program": "our DFT code", "energy_above_hull_meV_per_atom": 35, "magnetic_order": "none"}, "notes_on_the_results": {"notes": ["Within 1.5 eV of the Fermi level the density of states, per eV and atom and averaged over about 0.1 eV, is highest (0.72) at −0.05 eV. Within 1.5 eV of the Fermi level it is lowest (0.15) at the lower end of that range.", "The rest of the states lies in shells that aren't named, such as most elements' outer s, or in no orbital, as between the atoms. At the Fermi level it is so large that the named shells are a poor description. Most metals' empty p shells aren't projected on, so their neighbours' counts and shares take in part of that weight.", "The remaining notes are on the crystal's structure and ground state.", "Another structure of this formula, one from Alexandria in space group Pmm2, lies 31 meV per atom below the crystal."]}, "run_times": {"this_property": ["Our DFT code, r²SCAN single point with density of states, 2 runs (8 atoms, 8×8×8 k-mesh, 14×14×14 k-mesh for the density of states): 19 to 27 s each on 16 vCPUs (Intel Xeon).", "Of these, the runs added for the analysis of the shells (methods run: r²SCAN) used 7.2 vCPU-minutes.", "Of these, the runs added for the analysis of the Fermi level (methods run: r²SCAN) used 5.1 vCPU-minutes.", "A calculation may also rest on runs that weren't added for it."]}}